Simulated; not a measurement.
{"series": "one dangling bond's passivants (at H146, a dangling bond on N, backed by two Si) in a stack of Si₄O₅N₂ on Si(001), by the passivant", "what_changes": "the passivant", "about": "These values are gathered from the members' own records, and the series may have further members that aren't given here. A pair of members is compared in the methods that have both. The methods disagree on it if two put it in opposite orders, each by more than any stated margin, and it's otherwise too close to tell if one is within that margin. Signs are counted likewise. A percentage is null where the mean size is within the margin. Agreement between methods doesn't show that they're right.", "quantities": [{"quantity": "the binding energy against the free atoms or radicals, in eV, with the Fermi level at mid-gap in Si", "methods_and_checks": ["Plane-wave PAW DFT, with waves that fade out about a cutoff of 510 eV and end at 561, the one k-point (¼, ¼, ¼) and 0.01 eV of Gaussian smearing. The meta-GGA r²SCAN and the screened hybrid HSE06 each relaxed all the atoms, at a fixed lattice. The learned potential PET-MAD proposed the forms. Each defect is in its lowest held charge, and a group such as OH is whole unless a note says otherwise. A layer's band edges are calculated apart, in the same functional on a k-mesh, and lined up by the potential at its inner atoms. They are the bulk material's, and lack a thin layer's confinement, though a monolayer's are those of the lone sheet. A crystal's have r²SCAN's shift from spin–orbit coupling, which nothing else has, and a glass's lie in the tails of its bands. Against 10 measured activation energies of H₂'s reaction with dangling bonds and of the H's loss, with zero-point terms, HSE06 was 0.35 eV off on average (16% of their size). That missed our marks, but beat predicting no change between like cases. The others' mean misses were: HISS 0.36 eV (17%), r²SCAN 0.39 eV (18%). At the Si and Ge of a channel, its barriers counted from H₂ in the gas were on average 0.33 eV too low (21%), and its energies to free an H atom 0.48 eV too high (18%). Some of the measured barriers count from H₂ dissolved in the oxide, which could move that first error by 0.1 eV (6%) either way. Those are all in Si, SiGe, SiC or SiO₂, and no other material's, passivant's or step's energy was checked. r²SCAN's anharmonic X–H stretches were on average 2.6% from 12 measured ones, some of them on free surfaces. That failed our check, as it did no better between like cases than predicting no change. Against 10 measured levels of dangling bonds at Si and SiC under SiO₂, HSE06 was 0.58 eV off on average (28% of the gap). That failed our check, as it did no better between like cases than predicting no change. On Si its +1/0 levels were on average 0.31 eV too low (28%), and its 0/−1 levels 0.13 eV too high (12%). On SiC those of a C adatom over a second-layer C, which may not be the measured centre, were 2.01 eV too high (62%). Against 46 measured levels of main-group defects in bulk crystals, placed in the middle of such stacks' channels, HSE06 gave a value for 43, and was 0.13 eV off on average (7% of the gap). That missed our marks, but beat predicting no change between like cases. Against 24 measured levels of transition metals placed likewise, HSE06 was 0.18 eV off on average (13% of the gap). That passed our check. Against 9 measured levels in insulators, which are less surely assigned, HSE06 gave a value for 7, and was 0.54 eV off on average (8% of the insulator's calculated gap), mostly too low. That missed our marks, but beat predicting no change between like cases. Against 36 measured valence offsets at insulators, HSE06 was 0.73 eV off on average (36% of their size), mostly too low. That missed our marks, but beat predicting no change between like cases. HSE06's isotropic hyperfine couplings were a median of 22% from 9 measured ones. That missed our marks, but beat predicting no change between like cases."], "members": [{"member": "F", "note": "At mid-gap HSE06 has the charge −1 when bare, and 0 with the passivant. The stack was built round an H atom at this site, so a larger passivant may have less room than one that was there as the insulator grew.", "HSE06": 2.21, "HISS": 2.29, "r²SCAN": 2.21}, {"member": "H", "note": "At mid-gap HSE06 has the charge −1 when bare, and 0 with the passivant.", "HSE06": 4.54, "HISS": 4.74, "r²SCAN": 4.4}], "agreement": {"margin": 0.05, "all methods": {"on_each_member's_sign": {"agree": 2, "disagree": 0}, "on_each_pair's_order": {"agree": 1, "disagree": 0}}, "HISS against HSE06": {"on_each_member's_sign": {"agree": 2, "disagree": 0}, "on_each_pair's_order": {"agree": 1, "disagree": 0}, "mean_difference": 0.14, "mean_absolute_difference_as_percent_of_the_mean_size": 4.1, "mean_absolute_difference_in_changes_between_members_as_percent_of_their_mean_size": 5.2}, "r²SCAN against HSE06": {"on_each_member's_sign": {"agree": 2, "disagree": 0}, "on_each_pair's_order": {"agree": 1, "disagree": 0}, "mean_difference": -0.07, "mean_absolute_difference_as_percent_of_the_mean_size": 2.1, "mean_absolute_difference_in_changes_between_members_as_percent_of_their_mean_size": 6.0}}}, {"quantity": "the energy that passivation takes up, in eV, with atoms exchanged with their elements and the Fermi level at mid-gap in Si", "methods_and_checks": ["Plane-wave PAW DFT, with waves that fade out about a cutoff of 510 eV and end at 561, the one k-point (¼, ¼, ¼) and 0.01 eV of Gaussian smearing. The meta-GGA r²SCAN and the screened hybrid HSE06 each relaxed all the atoms, at a fixed lattice. The learned potential PET-MAD proposed the forms. Each defect is in its lowest held charge, and a group such as OH is whole unless a note says otherwise. A layer's band edges are calculated apart, in the same functional on a k-mesh, and lined up by the potential at its inner atoms. They are the bulk material's, and lack a thin layer's confinement, though a monolayer's are those of the lone sheet. A crystal's have r²SCAN's shift from spin–orbit coupling, which nothing else has, and a glass's lie in the tails of its bands. Against 10 measured activation energies of H₂'s reaction with dangling bonds and of the H's loss, with zero-point terms, HSE06 was 0.35 eV off on average (16% of their size). That missed our marks, but beat predicting no change between like cases. The others' mean misses were: HISS 0.36 eV (17%), r²SCAN 0.39 eV (18%). At the Si and Ge of a channel, its barriers counted from H₂ in the gas were on average 0.33 eV too low (21%), and its energies to free an H atom 0.48 eV too high (18%). Some of the measured barriers count from H₂ dissolved in the oxide, which could move that first error by 0.1 eV (6%) either way. Those are all in Si, SiGe, SiC or SiO₂, and no other material's, passivant's or step's energy was checked. r²SCAN's anharmonic X–H stretches were on average 2.6% from 12 measured ones, some of them on free surfaces. That failed our check, as it did no better between like cases than predicting no change. Against 10 measured levels of dangling bonds at Si and SiC under SiO₂, HSE06 was 0.58 eV off on average (28% of the gap). That failed our check, as it did no better between like cases than predicting no change. On Si its +1/0 levels were on average 0.31 eV too low (28%), and its 0/−1 levels 0.13 eV too high (12%). On SiC those of a C adatom over a second-layer C, which may not be the measured centre, were 2.01 eV too high (62%). Against 46 measured levels of main-group defects in bulk crystals, placed in the middle of such stacks' channels, HSE06 gave a value for 43, and was 0.13 eV off on average (7% of the gap). That missed our marks, but beat predicting no change between like cases. Against 24 measured levels of transition metals placed likewise, HSE06 was 0.18 eV off on average (13% of the gap). That passed our check. Against 9 measured levels in insulators, which are less surely assigned, HSE06 gave a value for 7, and was 0.54 eV off on average (8% of the insulator's calculated gap), mostly too low. That missed our marks, but beat predicting no change between like cases. Against 36 measured valence offsets at insulators, HSE06 was 0.73 eV off on average (36% of their size), mostly too low. That missed our marks, but beat predicting no change between like cases. HSE06's isotropic hyperfine couplings were a median of 22% from 9 measured ones. That missed our marks, but beat predicting no change between like cases."], "members": [{"member": "F", "note": "At mid-gap HSE06 has the charge −1 when bare, and 0 with the passivant. The stack was built round an H atom at this site, so a larger passivant may have less room than one that was there as the insulator grew.", "HSE06": -1.44, "HISS": -1.64, "r²SCAN": -1.35}, {"member": "H", "note": "At mid-gap HSE06 has the charge −1 when bare, and 0 with the passivant.", "HSE06": -2.28, "HISS": -2.48, "r²SCAN": -2.07}, {"member": "O in place of the N", "note": "At mid-gap HSE06 has the charge −1 when bare, and 0 with the passivant.", "HSE06": -4.65, "HISS": -4.91, "r²SCAN": -4.48}, {"member": "S in place of the N", "note": "At mid-gap HSE06 has the charge −1 when bare, and 0 with the passivant.", "HSE06": -1.34, "HISS": -1.45, "r²SCAN": -1.1}, {"member": "Se in place of the N", "note": "At mid-gap HSE06 has the charge −1 when bare, and 0 with the passivant.", "HSE06": -0.73, "HISS": -0.83, "r²SCAN": -0.49}], "agreement": {"margin": 0.05, "all methods": {"on_each_member's_sign": {"agree": 5, "disagree": 0}, "on_each_pair's_order": {"agree": 10, "disagree": 0}}, "HISS against HSE06": {"on_each_member's_sign": {"agree": 5, "disagree": 0}, "on_each_pair's_order": {"agree": 10, "disagree": 0}, "mean_difference": -0.174, "mean_absolute_difference_as_percent_of_the_mean_size": 8.3, "mean_absolute_difference_in_changes_between_members_as_percent_of_their_mean_size": 4.7}, "r²SCAN against HSE06": {"on_each_member's_sign": {"agree": 5, "disagree": 0}, "on_each_pair's_order": {"agree": 10, "disagree": 0}, "mean_difference": 0.19, "mean_absolute_difference_as_percent_of_the_mean_size": 9.1, "mean_absolute_difference_in_changes_between_members_as_percent_of_their_mean_size": 4.2}}}]}